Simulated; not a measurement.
{"formula": "Sr2MnGeSe5", "space_group": "Cmc2_1", "property": "magnetic ground state among collinear orders", "method": {"name": "r²SCAN+rVV10", "program": "dft", "known_error": "On metals of V to Ni other than oxides and halides in our tests, it told rightly whether a magnet has a net moment or is an antiferromagnet in 82 of 96, made strong magnets' net moments 14% too large on average, and gave moments to 13 of 22 that have no magnetic order. Its competing phases and elements may have used any of our builds. Put on one zero, their energies agreed within 0.13 meV per atom in nine of ten, but about one magnetic run in fifty ended in another state."}, "notes": ["The moments are spins alone, and a site's is that within a sphere whose radius is about 0.4 of its atom's shortest bond.", "Plain r²SCAN's moments in the antiferromagnetic metals that we tested were about right where the measured ones are large, but 1 to 2 μB too high where those are about 2 μB or less. Plain r²SCAN also gives moments, small or large, to many metals that have no magnetic order."], "caution": "Some of these results are doubtful; see the notes after them.", "values": {"magnetic_order": "antiferromagnetic", "kind_of_order_is_decided_in_this_method": false, "net_moment_μB_per_formula_unit": 0.0, "site_moments_μB": {"Mn": [4.29, -4.29]}, "list_of_orders": [{"order": "the ground state's order (spins opposed in none of the Mn–Mn pairs at 3.97 Å, none at 6.52 Å and all at 9.75 Å)", "energy_meV_per_magnetic_atom": -1.3}, {"order": "spins opposed in none of the Mn–Mn pairs at 3.97 Å, half at 6.52 Å and all at 9.75 Å", "energy_meV_per_magnetic_atom": -0.2}, {"order": "parallel spins", "energy_meV_per_magnetic_atom": 0}, {"order": "spins opposed in none of the Mn–Mn pairs at 3.97 Å, all at 6.52 Å and all at 9.75 Å", "energy_meV_per_magnetic_atom": 0.6}, {"order": "spins opposed in all of the Mn–Mn pairs at 3.97 Å, half at 6.52 Å and half at 9.75 Å", "energy_meV_per_magnetic_atom": 1.1}]}, "structure": {"cell": {"a": 3.966, "b": 19.097, "c": 12.239}, "sites": [["Sr", "4a", 0, 0.1235, 0], ["Sr", "4a", 0, 0.1274, 0.3701], ["Mn", "4a", 0, 0.2224, 0.7218], ["Ge", "4a", 0, 0.4357, 0.1269], ["Se", "4a", 0, 0.0368, 0.7388], ["Se", "4a", 0, 0.2914, 0.3593], ["Se", "4a", 0, 0.3184, 0.069], ["Se", "4a", 0, 0.3525, 0.6865], ["Se", "4a", 0, 0.4954, 0.9603]], "relaxed_in": "r²SCAN+rVV10", "starting_structure": "a calculated one from the Alexandria database"}, "ground_state": {"method": "r²SCAN+rVV10", "program": "dft", "energy_above_hull_meV_per_atom": 41}, "notes_on_the_results": {"notes": ["By their coarse meshes of k-points, the list's energies can be several meV off.", "The magnetic order is undecided, since the lowest states are too close to rank with confidence. One of them has a net moment of 4.9 μB per formula unit, and the values are for another. Spins are parallel out to 8.60 Å, and opposed in all of the Mn–Mn pairs at 9.75 Å and in all at 10.47 Å. The spins form alternating (012) layers, 2.9 Å apart.", "This is the lowest state found from seven collinear starts. The list's distances and energies, per Mn, are from rougher runs with fewer k-points, on the structure relaxed from parallel spins. With the full k-points, and relaxed only where that promised a gain, this state lies 0.9 meV per Mn below parallel spins. Relaxing this order promised next to no gain, so its structure is the one to which the parallel start relaxed. The list leaves out further states, from +0.7 up.", "The ground state's bands, in r²SCAN+rVV10, touch or overlap only slightly, and that functional can close a real gap."]}}